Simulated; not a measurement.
{"formula": "KFeSiO4", "space_group": "P6_3", "property": "band gap and magnetic moments under pressure", "method": {"name": "r²SCAN+U (U = 2.5 eV on Fe), from cells of slightly less and more volume with the shape and atoms relaxed, at 0 K", "program": "dft", "known_error": "In our tests of r²SCAN on nine mostly stiff crystals without moments, the gap's dE/d ln V was on average 1.0 eV from the measured one and its dE/dP 7 meV per GPa, though a soft crystal's error per GPa can be many times that, and those tests say nothing of a magnet's slopes."}, "notes": ["The remaining notes are on the crystal's structure and ground state.", "In our tests on oxides, the gap in r²SCAN with a U missed measured ones by 0.5 eV on average, and was about as often too wide as too narrow.", "r²SCAN+U can choose the wrong magnetic order, or give one to a crystal that really has none."], "caution": "Some of these results are doubtful; see the notes after them.", "structure": {"cell": {"a": 5.246, "c": 9.024}, "sites": [["K", "2a", 0, 0, 0], ["Fe", "2b", "1/3", "2/3", 0.1952], ["Si", "2b", "1/3", "2/3", 0.81], ["O", "2b", "1/3", "2/3", 0.9897], ["O", "6c", 0.0302, 0.6488, 0.7532]], "relaxed_in": "r²SCAN+U (U = 2.5 eV on Fe)", "starting_structure": "a calculated one from the Open Quantum Materials Database"}, "values": {"gap_slope_with_pressure_meV_per_GPa": -1.1, "gap_slope_with_log_volume_eV": 0.06, "least_direct_gap_slope_with_log_volume_eV": 0.09, "log_moment_slope_with_log_volume": 0.01, "hydrostatic_bulk_modulus_GPa": 53.0}, "ground_state": {"method": "r²SCAN+U", "program": "dft", "energy_above_hull_meV_per_atom": 0, "band_gap_eV": 3.44, "magnetic_order": "antiferromagnetic"}, "notes_on_the_results": {"notes": ["With 2% less and more volume (steps of 0.02 in ln V), and the shape and atoms relaxed, in the same magnetic order, the pressure changes by +1.11 and −1.01 GPa, which is a bulk modulus of 53.0 GPa. Each 1% of volume changes a by 0.40% and c by 0.21%.", "The r²SCAN+U gap changes by −1 meV when squeezed and by +1 meV when stretched, so dE/d ln V is 0.06 eV and dE/dP is −1.1 meV per GPa.", "The least direct gap changes by −2 meV when squeezed and by +2 meV when stretched, so its dE/d ln V is 0.09 eV and its dE/dP is −1.7 meV per GPa.", "The integral of the spin density's size, which is 0.71 μB per atom, changes by −0.02% when squeezed and by +0.02% when stretched, so d ln m/d ln V is 0.01.", "Its elastic constants didn't settle whether the structure is mechanically stable, and these results are for it with its symmetry kept.", "A slope of under 1 eV in the volume is within the method's error, so even its sign is unsure."]}, "run_times": {"this_property": ["r²SCAN+U relaxation in a fixed cell, 5 runs (14 atoms, 196 k-points, spin-polarised): from 32 s (2 steps) to 54 s (5 steps) on 16 vCPUs (Intel Xeon), summing to 3.4 min.", "r²SCAN+U single point with band energies, 3 runs (14 atoms, 196 k-points, spin-polarised): from 22 s (bands at 36 k-points) to 29 s (bands at 35 k-points) on 16 vCPUs (Intel Xeon), summing to 74 s.", "Together these used 75 vCPU-minutes."]}}